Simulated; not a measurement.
{"step": "SiHCl3* → SiHCl2* + Cl*", "covered_by": "I*, 8 in the cell, or 5.9 a nm²", "face": "Mo₃Si(110)", "about": "Part of a network of reactions for the thermal atomic layer deposition of Mo3Si on itself. The slab was cut from the crystal at rev-vdW-DF2's lattice (a = 4.891 Å), and is 6.7 Å thick, with its lowest 44% of atoms held and Si outermost. In rev-vdW-DF2 it had the lowest surface energy of 15 endings of 5 low-index faces that aren't polar, each in its smallest cell, at chemical potentials midway between those of the film's equilibria with its two neighbouring solids. In rev-vdW-DF2's tests of this slab with Cl, CO and an adatom, a finer k-mesh than the energies' moved an energy of adsorption by up to 0.008 eV (0.5%), a wider cell (where the site was the same) by 0.005 eV (0.3%), and more held layers by 0.05 eV (3.1%), where the percentages are of those energies' mean size.", "method": "Plane-wave PAW DFT in our DFT code. rev-vdW-DF2 made the structures and vibrations, from starts that learned potentials proposed, and r²SCAN+rVV10, optB88-vdW and RPBE are single points on those structures. optB88-vdW is close kin to rev-vdW-DF2, so their agreement shows little. RPBE has no dispersion, so it binds large fragments too weakly, to the slab and to each other. A star marks what is adsorbed. Energies are electronic, with no zero-point energy unless they say so. PET-MAD ran with D3 dispersion. The slab is Mo48Si24, with its lowest 32 atoms held, in a cell of 1.35 nm² by 27.5 Å, with a dipole correction. Its k-mesh is 2×2 shifted for structures and 3×3 shifted for energies, which are extrapolated from a Gaussian smearing of 0.2 eV. Each energy had a search for lower electronic states. rev-vdW-DF2's also tested for a magnet, and the other methods have spin only where it found one. In a bond or a structure the slab's atoms are marked (s) and the layer's (l), and z is from the slab's highest atom under the layer alone. Atoms count as bonded within 1.22 times the sum of their covalent radii plus 0.1 Å, and hollows of different stacking aren't told apart. Wavenumbers are with the slab held still, so by the reduced mass the stretch of a bond to one of its atoms is too low, by up to about half where that atom is much the lighter. The layer is held still too, so the stretch of a heavy atom's bond to one of its light atoms can be several times too low. The layer's copies are spectators, and whatever the equation names is added to them. Every structure has that same count, which stay whole on the slab but are arranged anew, and its energy is taken against the layer alone, as its own search arranged it, which needn't be the lowest way. What is added can squeeze the spectators into the rest of a small cell, which can cost more than on a wide face at this coverage. Only a metal atom that is added, bare or in a complex, may bond to spectators, and not if one of its ligands is their like. Any other bond to one counts as another species, and so as another step. Whether such a layer would form, or last at a process's temperature, isn't tested here. Each reactant and product is at its lowest found, in a cell of its own with the whole layer. But SiHCl3* was sought by landing the free molecule, so a lower form may lie behind a barrier. A path may pass through such a form, and the values still count from the given one.", "the_layer_alone_in_rev-vdW-DF2": {"copies_by_their_bonds": {"I to 1 Mo and 1 Si": 8}}, "search": "The learned potential PET-MAD began 36 scans and 80 guesses with the bonds half made, tried tops in 176 further arrangements of the spectators, and refined the lowest. DFT tried 2 of its lowest paths, and a lower one may exist. Moves between sites, of the spectators too, are taken to be faster than the step.", "known_errors": ["Against 15 barriers of small molecules on Ru, Rh, Ir and NiAl, derived from measurements (three are those of functionals that match molecular beams, one of them RPBE), the mean absolute error was 0.41 eV (46% of the mean size) in rev-vdW-DF2, 0.50 (55%) in r²SCAN+rVV10, 0.35 (39%) in optB88-vdW and 0.16 (18%) in RPBE. On average rev-vdW-DF2 put the 7 from the gas 0.56 eV (77%) too low, the 5 splittings on the surface 0.29 eV (31%) too low and the 3 recombinations 0.28 eV (22%) too high. In rev-vdW-DF2, 29 differences between them of over 0.2 eV (0.87 on average) were 58% off, and 86% had the right sign. So rev-vdW-DF2 missed our pass mark (0.2 eV and 25%, with differences under 50% off and 85% right in sign). RPBE met it. Trends between faces are barely tested. No measured case had a halogen, a precursor or a large ligand, or was on Mo or a silicide.", "That check is of clean faces. Among spectators only two values were checked, water's binding among O on Ru and CO's barrier to burning among O on Rh (with 0.44 of a layer, against the measured 0.5), and the mean absolute error was 0.18 eV (20% of the mean size) in rev-vdW-DF2, 0.33 (37%) in r²SCAN+rVV10, 0.18 (21%) in optB88-vdW and 0.27 (30%) in RPBE. These are too few for a pass.", "A lower arrangement may exist. A fragment that is no step's reactant has seldom had such a start.", "Of 161 random states and tops on covered faces, a search twice as long from another seed found one lower by over 0.1 eV for 29 (18%), by 1.12 eV at most, and only a higher one for 25. It found one for 1 of the 2 that had none.", "In 14 random cases with no spin in the narrower cells, VASP's r²SCAN+rVV10 gave the saddles' heights over their two ends within 0.008 eV of this program's on average (1.0% of their mean size), and 0.04 eV at worst."], "outcome": "On the lowest proposed path DFT couldn't converge this step's saddle, so the barrier is only an estimate, which may be too high or too low. The top is no stationary point: DFT relaxed it with its reacting coordinates held where PET-MAD's path was highest, and with springs on any other bond within the adsorbate that was about to part. Its distances from the slab were held too, as a first relaxation slid away from that point or was otherwise unsound. ", "top_above_the_reactants_eV": {"clean": {"rev-vdW-DF2": 0.01, "r²SCAN+rVV10": 0.0, "optB88-vdW": 0.02, "RPBE": 0.08}}, "top_above_the_free_molecule_eV": {"clean": {"rev-vdW-DF2": -0.48, "r²SCAN+rVV10": -0.51, "optB88-vdW": -0.54, "RPBE": 0.29}}, "top_above_the_products_eV": {"clean": {"rev-vdW-DF2": 1.02, "r²SCAN+rVV10": 0.93, "optB88-vdW": 0.92, "RPBE": 0.84}}, "reaction_energy_eV": {"covered": {"rev-vdW-DF2": 1.59, "r²SCAN+rVV10": 1.86, "optB88-vdW": 1.74, "RPBE": 3.01, "range": "1.42 eV, 69% of their mean size (0.27 eV without RPBE)", "signs": "agree"}, "clean": {"rev-vdW-DF2": -1.01, "r²SCAN+rVV10": -0.93, "optB88-vdW": -0.89, "RPBE": -0.76}}, "in_rev-vdW-DF2": {"apart": {"SiHCl3*": "it lies clear of the slab", "Cl*": "Cl to 1 Si", "SiHCl2*": "Si to 1 Mo and 1 Si; Cl to 1 Si"}, "at_the_top": {"bonds_to_the_slab_Å": {"Cl1–Si(s)": [2.16], "Cl1–Mo(s)": [2.83], "Si2–Mo(s)": [2.39], "Si2–Si(s)": [2.87], "H3–Mo(s)": [1.8]}, "own_bonds_Å": {"Si2–H3": 1.72, "Si2–Cl4": 2.07, "Si2–Cl5": 2.07}, "bader_charge_e": -0.87, "bader_charges_e": {"Cl1": -0.7, "Si2": 1.72, "H3": -0.44, "Cl4": -0.73, "Cl5": -0.72}, "work_function_eV": {"the_layer_alone": 4.83, "with_it": 5.12}, "wavenumbers_cm-1": "42 43 73 104 121 131 154 197 258 286 491 521 569 1075 1596", "to_the_nearest_spectators_Å": ["H3–I(l) 2.84", "Cl5–I(l) 3.33", "Cl4–I(l) 3.36"]}}, "notes": ["SiHCl3* is bound differently on the clean face (H to 1 Mo), so the two faces' values are of unlike states.", "On the clean face, the reactants are still whole on both sides of the saddle, so it only changes how they're bound.", "The two faces' tops are bound in unlike ways, so their difference includes a change of path.", "In RPBE the reactant lies above the free molecule at this structure, so barriers and rates from that state mean little there."], "doubts": ["Some of these results are doubtful; see the notes after them."], "notes_on_the_results": {"doubts": ["In rev-vdW-DF2 1 of 5 starts of SiHCl2* didn't stay as they were. The lowest of those bonded to a spectator, or changed or pushed off one, 0.26 eV above the given state."]}, "run_times": ["a search for a fragment's layers with the learned potential PET-MAD (84 atoms): 1,198 s on 16 vCPUs (AMD EPYC).", "anneals by molecular dynamics, and relaxations with a learned potential, and not DFT (80 atoms): 90 s on one shared H100.", "relaxations with a learned potential, and not DFT (80 atoms): 1 s on one shared H100.", "rev-vdW-DF2 relaxation of a slab in our DFT code, 4 runs (80 atoms): 91 to 111 s each on 16 vCPUs (AMD EPYC).", "rev-vdW-DF2 single point on a slab in our DFT code, with a search for lower electronic states, 4 runs (80 to 85 atoms): 63 to 557 s each on 16 vCPUs (AMD EPYC, Intel Xeon).", "a search for a fragment's poses with the learned potential PET-MAD (77 atoms): 608 s on 16 vCPUs (AMD EPYC).", "a search for a step's saddles with the learned potential PET-MAD, 2 runs (77 to 85 atoms): 1,051 to 3,364 s each on 16 vCPUs (AMD EPYC).", "a search for a fragment's poses among spectators with the learned potential PET-MAD (85 atoms): 361 s on 16 vCPUs (AMD EPYC).", "rev-vdW-DF2 search for a saddle and its ends in our DFT code, with the learned potential PET-MAD choosing the steps, 2 runs (85 atoms): 2,405 to 2,847 s each on 16 vCPUs (Intel Xeon).", "r²SCAN+rVV10 single point on a slab in our DFT code, with a search for lower electronic states, 2 runs (80 to 85 atoms): 249 to 478 s each on 16 vCPUs (AMD EPYC, Intel Xeon).", "optB88-vdW single point on a slab in our DFT code, with a search for lower electronic states, 2 runs (80 to 85 atoms): 54 to 126 s each on 16 vCPUs (AMD EPYC).", "RPBE single point on a slab in our DFT code, with a search for lower electronic states, 2 runs (80 to 85 atoms): 48 to 135 s each on 16 vCPUs (AMD EPYC, Intel Xeon).", "rev-vdW-DF2 relaxation of a held top in our DFT code, with the learned potential PET-MAD choosing the steps (85 atoms): 216 s on 16 vCPUs (Intel Xeon).", "rev-vdW-DF2 force constants of an adsorbate by finite differences in our DFT code (85 atoms): 774 s on 16 vCPUs (Intel Xeon)."]}